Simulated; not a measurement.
{"formula": "CeNiBr6", "space_group": "P-31m", "property": "band gap", "method": {"name": "HSE06, without phonons or spin–orbit coupling", "program": "dft", "known_error": "In our tests on 44 magnetic insulators of 3d metals, HSE06 missed the measured gap, mostly an edge of absorption, by 0.7 eV on average, and was usually too wide."}, "notes": ["Whether the gap is direct is judged in the zone of the magnetic cell, which is twice as large as the crystal's primitive cell and folds its bands.", "The remaining notes are on the crystal's structure and ground state.", "r²SCAN leaves the 4f electron of trivalent Ce at the Fermi level, which can make an insulator a metal. A partly filled 4f shell has several states in r²SCAN, and a calculation can end in one that is up to 0.1 eV per atom above the lowest.", "r²SCAN+U+rVV10 can choose the wrong magnetic order, or give one to a crystal that really has none."], "caution": "The crystal's structure or ground state is in some doubt; see the notes after the results.", "structure": {"cell": {"a": 6.616, "c": 6.618}, "sites": [["Ce", "1a", 0, 0, 0], ["Ni", "1b", 0, 0, 0.5], ["Br", "6k", 0.318, 0, 0.2746]], "relaxed_in": "r²SCAN+U+rVV10 (U = 2.4 eV on Ni)", "starting_structure": "a calculated one from the Alexandria database"}, "values": {"band_gap_eV": 2.27, "gap_type": "indirect", "least_direct_gap_eV": 2.31, "sizes_of_the_largest_moments_within_atomic_spheres_μB": {"Ni": 1.63}}, "ground_state": {"method": "r²SCAN+U+rVV10", "program": "dft", "energy_above_hull_meV_per_atom": 60, "band_gap_eV": 1.14, "magnetic_order": "antiferromagnetic"}, "notes_on_the_results": {"notes": ["The remaining notes are on the crystal's structure and ground state.", "Its Ce comes out tetravalent, with no moment, which is doubtful in a compound without N, O, F or Cl: in our tests Ce was trivalent in all 30 such compounds that had a gap and a measured structure, though most of their formulas ask for that. So the real crystal, if it exists, may have moments on Ce, and then a narrower gap or none, whatever the method's usual error."]}, "run_times": {"this_property": ["HSE06 single point with band energies (16 atoms, 18 k-points, bands at 6 k-points, spin-polarised): 7.2 min on 32 vCPUs (Intel Xeon)."]}}